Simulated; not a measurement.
{"formula": "ZrPt6In", "space_group": "P4/mmm", "property": "Bader charges", "method": {"name": "r²SCAN, with Bader's analysis of the density", "program": "our DFT code", "known_error": "In our tests on over 100 crystals, our DFT code's and VASP's mean charges of an element differed by 0.01 e in the median, and by about 0.3 e at most, in perchlorates, where our DFT code's match a calculation with all the electrons."}, "notes": ["Sites are numbered by element in the order of the structure's list, and are given only where an element's atoms differ by 0.05 e or more.", "A Bader charge is not an oxidation state: in a salt it's usually smaller, and in an alloy it also counts how the atoms share the space.", "Our own script averages the atoms' charges, and gives any maximum of the density on a bond between two like atoms of a non-metal or metalloid to those atoms.", "Electrons between the atoms, as in an electride, count as an atom's unless the density has a maximum there.", "The values leave out spin–orbit coupling."], "structure": {"cell": {"a": 4.022, "c": 8.019}, "sites": [["Zr", "1a", 0, 0, 0], ["Pt", "1c", 0.5, 0.5, 0], ["Pt", "1d", 0.5, 0.5, 0.5], ["Pt", "4i", 0, 0.5, 0.2459], ["In", "1b", 0, 0, 0.5]], "relaxed_in": "r²SCAN", "starting_structure": "a calculated one from the Alexandria database"}, "values": {"mean_charges_e": {"Zr": 1.97, "Pt": -0.51, "In": 1.11}, "charges_of_unlike_sites_e": {"Pt1": -0.57, "Pt2": -0.44, "Pt3": -0.52}, "mean_basin_volumes_Å3": {"Zr": 11.3, "Pt": 17.6, "In": 13.1}}, "ground_state": {"method": "r²SCAN", "program": "our DFT code", "energy_above_hull_meV_per_atom": 0, "magnetic_order": "none"}, "run_times": {"this_property": ["Our DFT code, r²SCAN single point with Bader charges (8 atoms, 648 k-points): 25 s on 4 vCPUs (AMD EPYC)."]}}